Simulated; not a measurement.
{"formula": "LiAlH4", "space_group": "I4_1/a", "property": "orbital make-up of the electronic states", "method": {"name": "r²SCAN+rVV10, with Löwdin's projections of the states", "program": "our DFT code", "known_error": "In our tests on 61 crystals, our DFT code and VASP agreed within 0.05 eV on a centre and 1 point on a share nine times in ten, but another choice of orbitals often changes a share by 10 to 60% of itself, and typically moves a centre by 0.1 eV, or by 0.3 for an early metal's d and 0.7 for a metal's p."}, "notes": ["Our DFT code projects the states on free atoms' orbitals, made orthogonal by Löwdin's method, and our own script averages over energy, so counts and shares are approximate.", "A shell's centre is the mean energy of the middle 80% of its filled states, over all its element's atoms, and its marks are the means around their 10% and 90% points. Its count includes its share of the bonds, so a formally empty shell has one too.", "Energies are from the valence-band top, and states are counted down to −12 eV, or −17 for Al 3p. A shell may have gaps between its marks, so its centre is a mean and needn't be a level. Weight in a distant band can pull a mark far out, and the centre too.", "The shares of the highest filled and the lowest empty state are means over any states that are degenerate with them. Those within 0.3 eV can differ, since a flatter band nearby can outweigh that state.", "The remaining notes are on the crystal's structure and ground state.", "The gap in r²SCAN+rVV10 is typically 20 to 30% too narrow, by our tests."], "caution": "Some of these results are doubtful; see the notes after them.", "values": {"filled_shells": {"Al 3p": {"electrons_per_atom": 1.8, "centre_eV": -2.68, "lower_mark_eV": -5.2, "upper_mark_eV": -0.8}, "H 1s": {"electrons_per_atom": 1.3, "centre_eV": -2.3, "lower_mark_eV": -5.8, "upper_mark_eV": -0.5}}, "shares_within_0.3_eV_of_the_valence_band_top_percent": {"H 1s": 84, "Al 3p": 11, "the rest": 5}, "shares_within_0.3_eV_of_the_conduction_band_bottom_percent": {"Al 3p": 26, "H 1s": 15, "the rest": 59}, "shares_of_the_highest_filled_state_percent": {"H 1s": 83, "Al 3p": 15, "the rest": 2}, "shares_of_the_lowest_empty_state_percent": {"Al 3p": 33, "H 1s": 17, "the rest": 50}}, "structure": {"origin_choice": 2, "cell": {"a": 4.545, "c": 10.203}, "sites": [["Li", "4a", 0, 0.25, 0.125], ["Al", "4b", 0, 0.25, 0.625], ["H", "16f", 0.1745, 0.0036, 0.292]], "relaxed_in": "r²SCAN+rVV10", "starting_structure": "a calculated one from the Materials Project"}, "ground_state": {"method": "r²SCAN+rVV10", "program": "our DFT code", "energy_above_hull_meV_per_atom": 35, "magnetic_order": "none"}, "notes_on_the_results": {"notes": ["The rest of the states lies in shells that aren't named, such as most elements' outer s, or in no orbital, as between the atoms. At the conduction-band bottom it is so large that the named shells are a poor description. Most metals' empty p shells aren't projected on, so their neighbours' counts and shares take in part of that weight.", "The remaining notes are on the crystal's structure and ground state.", "The crystal's relaxation began in space group C2/c with 12 atoms in the primitive cell, and ended within 0.03 Å of the higher symmetry of space group I4_1/a.", "The crystal lies 35 meV per atom above another structure of this formula, one from our own calculations in space group P2_1/c."]}, "run_times": {"this_property": ["Our DFT code, r²SCAN+rVV10 single point with density of states (12 atoms, 6×6×6 k-mesh, 14×14×14 k-mesh for the density of states): 10 s on 16 vCPUs (AMD EPYC)."]}}